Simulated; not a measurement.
{"formula": "LaCu2AsN", "space_group": "Cmcm", "property": "electric field gradients and quadrupole couplings", "method": {"name": "r²SCAN", "program": "dft", "known_error": "In our tests on 74 crystals, 83 quadrupole couplings of various elements lay typically 10% from the measured ones, and within 25% four times in five, though small ones can be far off."}, "notes": ["The gradients are for atoms at rest. Vzz is the tensor's principal value of largest size. A coupling is the size of eQVzz/h, for the isotope's tabulated quadrupole moment Q (Stone, IAEA, INDC(NDS)-0833, 2021)."], "caution": "Some of these results are doubtful; see the notes after them.", "values": {"sites": {"La": {"Vzz_1e21_V_per_m2": 17.9, "asymmetry": 0.73, "isotope": "139La", "quadrupole_coupling_size_MHz": 88.9, "highest_NQR_line_MHz": 18.0}, "Cu": {"Vzz_1e21_V_per_m2": -4.95, "asymmetry": 0.16, "Vzz_axis": "towards a neighbouring N", "isotope": "63Cu", "quadrupole_coupling_size_MHz": 26.4, "highest_NQR_line_MHz": 13.2}, "As": {"Vzz_1e21_V_per_m2": -9.56, "asymmetry": 0.6, "isotope": "75As", "quadrupole_coupling_size_MHz": 71.9, "highest_NQR_line_MHz": 38.0}, "N": {"Vzz_1e21_V_per_m2": 5.08, "asymmetry": 0.28, "isotope": "14N", "quadrupole_coupling_size_MHz": 2.51, "highest_NQR_line_MHz": 2.06}}}, "structure": {"cell": {"a": 3.765, "b": 11.807, "c": 7.029}, "sites": [["La", "4c", 0, 0.4598, 0.25], ["Cu", "8f", 0, 0.164, 0.0603], ["As", "4c", 0, 0.7343, 0.25], ["N", "4a", 0, 0, 0]], "relaxed_in": "r²SCAN", "starting_structure": "a calculated one from the Alexandria database"}, "ground_state": {"method": "r²SCAN", "program": "dft", "energy_above_hull_meV_per_atom": 25, "magnetic_order": "none"}, "notes_on_the_results": {"notes": ["By Löwdin's projections, Cu's d orbitals hold 9.67 electrons, and dxy + dx²−y² − (dxz + dyz)/2 − dz² is +0.02, with z along the axis of Vzz. These counts move charge from anions to cations, so they compare only between sites with like neighbours, and to about 0.03 electron. A positive imbalance makes Vzz more positive, but uneven p orbitals, which aren't counted, often outweigh it.", "At La, As and N, a coarser mesh of k-points may change the gradient by up to a quarter, or by 0.04 × 10²¹ V/m² where it is small."]}, "run_times": {"this_property": ["r²SCAN single point with electric field gradients, 2 runs (10 atoms): 18 s (1,344 k-points) and 30 s (2,700 k-points) on 16 vCPUs (AMD EPYC).", "r²SCAN single point (10 atoms, 540 k-points): 46 s on 4 vCPUs (AMD EPYC).", "Together these used 16 vCPU-minutes."]}}